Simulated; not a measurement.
{"series": "Capture at the levels of Cd_Al in wurtzite AlN", "what_changes": "the charge", "about": "These values are gathered from the members' own records, and the series may have further members that aren't given here. A pair of members is compared in the methods that have both. The methods disagree on it if two put it in opposite orders, each by more than any stated margin, and it's otherwise too close to tell if one is within that margin. Signs are counted likewise. A percentage is null where the mean size is within the margin. Agreement between methods doesn't show that they're right.", "quantities": [{"quantity": "the level above the valence band, in eV", "methods_and_checks": ["DFT, in supercells of 120 to 224 sites, with the screened hybrid HSE06, r²SCAN with 1/ε∞ of exact exchange (DD-r²SCAN), the middle-range hybrid HISS and plain r²SCAN. Each has its own band edges and its own curves, along the line between the two charges' minima. A small v is a vacancy. HSE06's levels passed their lab check, missing 55 measured ones, mostly in Si, Ge and GaN, by 0.13 eV on average (10% of the gap), while HISS's and r²SCAN's failed it. HSE06's differences within a host missed by 0.14 eV, nearly their own mean size, its only three in oxides were about 0.4 eV too shallow, and no gate oxide or silicon nitride was checked."], "members": [{"member": "(+1/0)", "HSE06": 0.36, "DD-r²SCAN": 0.82, "HISS": 0.68, "r²SCAN": 0.03}, {"member": "(0/-1)", "HSE06": 0.99, "DD-r²SCAN": 1.47, "HISS": 1.35, "r²SCAN": 0.63}], "agreement": {"margin": 0.03, "all methods": {"on_each_member's_sign": {"disagree": 0}, "on_each_pair's_order": {"disagree": 0}}, "DD-r²SCAN against HSE06": {"on_each_member's_sign": {"agree": 2, "disagree": 0}, "on_each_pair's_order": {"disagree": 0}, "mean_difference": 0.47, "mean_absolute_difference_as_percent_of_the_mean_size": 69.6, "mean_absolute_difference_in_changes_between_members_as_percent_of_their_mean_size": 3.2}, "HISS against HSE06": {"on_each_member's_sign": {"agree": 2, "disagree": 0}, "on_each_pair's_order": {"disagree": 0}, "mean_difference": 0.34, "mean_absolute_difference_as_percent_of_the_mean_size": 50.4, "mean_absolute_difference_in_changes_between_members_as_percent_of_their_mean_size": 6.3}, "r²SCAN against HSE06": {"on_each_member's_sign": {"disagree": 0}, "on_each_pair's_order": {"disagree": 0}, "mean_difference": -0.345, "mean_absolute_difference_as_percent_of_the_mean_size": 51.1, "mean_absolute_difference_in_changes_between_members_as_percent_of_their_mean_size": 4.8}}}, {"quantity": "the mean of the two charges' relaxation energies, in eV", "methods_and_checks": ["DFT, in supercells of 120 to 224 sites, with the screened hybrid HSE06, r²SCAN with 1/ε∞ of exact exchange (DD-r²SCAN), the middle-range hybrid HISS and plain r²SCAN. Each has its own band edges and its own curves, along the line between the two charges' minima. A small v is a vacancy. These missed their lab check: 20 in HSE06, mostly in GaN, were too large by 0.17 eV on average (53% of their mean), as an offset and not a factor, though changes within a host were good to 28%."], "members": [{"member": "(+1/0)", "HSE06": 0.49, "DD-r²SCAN": 0.58, "HISS": 0.66, "r²SCAN": 0.38}, {"member": "(0/-1)", "HSE06": 0.57, "DD-r²SCAN": 0.65, "HISS": 0.72, "r²SCAN": 0.45}], "agreement": {"margin": 0.03, "all methods": {"on_each_member's_sign": {"agree": 2, "disagree": 0}, "on_each_pair's_order": {"disagree": 0}}, "DD-r²SCAN against HSE06": {"on_each_member's_sign": {"agree": 2, "disagree": 0}, "on_each_pair's_order": {"disagree": 0}, "mean_difference": 0.085, "mean_absolute_difference_as_percent_of_the_mean_size": 16.0, "mean_absolute_difference_in_changes_between_members_as_percent_of_their_mean_size": 12.5}, "HISS against HSE06": {"on_each_member's_sign": {"agree": 2, "disagree": 0}, "on_each_pair's_order": {"disagree": 0}, "mean_difference": 0.16, "mean_absolute_difference_as_percent_of_the_mean_size": 30.2, "mean_absolute_difference_in_changes_between_members_as_percent_of_their_mean_size": 25.0}, "r²SCAN against HSE06": {"on_each_member's_sign": {"agree": 2, "disagree": 0}, "on_each_pair's_order": {"disagree": 0}, "mean_difference": -0.115, "mean_absolute_difference_as_percent_of_the_mean_size": 21.7, "mean_absolute_difference_in_changes_between_members_as_percent_of_their_mean_size": 12.5}}}, {"quantity": "the classical barrier to capturing a hole, in eV, where the level is in the gap and the curves give one under 2.5", "methods_and_checks": ["DFT, in supercells of 120 to 224 sites, with the screened hybrid HSE06, r²SCAN with 1/ε∞ of exact exchange (DD-r²SCAN), the middle-range hybrid HISS and plain r²SCAN. Each has its own band edges and its own curves, along the line between the two charges' minima. A small v is a vacancy. These missed their lab check: half of 16 in HSE06 were 0.12 to 2.3 eV where the measured activation energy is under 0.09, so a high one doesn't show that the real capture is slow."], "members": [{"member": "(+1/0)", "note": "DD-r²SCAN's and HISS's rest on an extended curve.", "HSE06": 0.01, "DD-r²SCAN": 0.04, "HISS": 0.0, "r²SCAN": 0.08}, {"member": "(0/-1)", "note": "HSE06's, DD-r²SCAN's, HISS's and r²SCAN's rest on an extended curve.", "r²SCAN": 0.04}]}]}